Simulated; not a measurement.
{"formula": "Mg9InBi2", "space_group": "P4/mmm", "property": "surface energy and work function", "of": {"face": "(1 0 0)", "terminations": ["6 Mg, with Mg3InBi2 at 2.26 Å beneath it as cut", "Mg3InBi2, with 6 Mg at 2.26 Å beneath it as cut"]}, "method": {"name": "r²SCAN on a slab", "program": "dft", "known_error": "In our r²SCAN tests, work functions were 0.2 eV too low on average and up to 0.7 (37 faces of 16 crystals), and five elements' mean surface energies within 21% of measurement; compounds' are untested."}, "notes": ["The surface stress is rough: in our test on one face of a metal, it went from 0.8 to 1.9 N/m with the mesh and the thickness.", "The slab's two sides differ, so its energy and stress are their means, and any pair of numbers is in the order of the terminations.", "The slab is bare and stoichiometric. A learned potential (PET-OMat) chose its cut and starting positions, from which r²SCAN relaxed it, with its middle held. A reconstruction may have been missed, and no other thickness was tried.", "The values leave out spin–orbit coupling."], "structure": {"cell": {"a": 4.52, "c": 13.668}, "sites": [["Mg", "1a", 0, 0, 0], ["Mg", "2e", 0, 0.5, 0.5], ["Mg", "2g", 0, 0, 0.3282], ["Mg", "4i", 0, 0.5, 0.1562], ["In", "1c", 0.5, 0.5, 0], ["Bi", "2h", 0.5, 0.5, 0.3323]], "relaxed_in": "r²SCAN", "starting_structure": "a calculated one from the Alexandria database", "slab": {"atoms": 36, "thickness_A": 13.6, "surface_cell": {"a": 4.52, "b": 13.67, "gamma": 90.0}}}, "values": {"mean_surface_energy_J_per_m2": 0.64, "work_function_eV": [3.84, 3.8], "mean_tensile_surface_stress_averaged_over_directions_N_per_m": 1.5, "outer_atoms_move_out_from_slab_middle_A": [{"Mg": {"least": -0.07, "greatest": 0.23}}, {"Mg": 0.01, "In": -0.13, "Bi": -0.01}]}, "ground_state": {"method": "r²SCAN", "program": "dft", "energy_above_hull_meV_per_atom": 53, "magnetic_order": "none"}, "notes_on_the_results": {"notes": ["The cut breaks 19.4 Mg–Mg (3.11 to 3.26 Å), 12.9 Mg–Bi (3.20 to 3.30 Å) and 6.5 Mg–In (3.11 to 3.20 Å) bonds per nm², for the two new faces together."]}, "run_times": {"this_property": ["The learned potential PET-OMat, first guess at the structure, which DFT may not use (12 atoms): 7 s on 4 vCPUs (Intel Xeon).", "The learned potential PET-OMat, screening and relaxations of candidate slabs, 3 runs (at most 112 atoms): from 40 s (1 face) to 3.7 min (13 faces) on 16 vCPUs (AMD EPYC), summing to 5.2 min.", "r²SCAN relaxation in a fixed cell, 4 runs (cell with vacuum): from 6 s (12 atoms, 64 k-points, 4 steps) to 68 s (36 atoms, 24 k-points, 4 steps) on 16 vCPUs, summing to 2.2 min.", "r²SCAN single point, 5 runs: from 8 s (12 atoms, 720 k-points) to 2.1 min (12 atoms, 900 k-points) on 16 vCPUs, summing to 4.1 min.", "r²SCAN single point, 2 runs (12 atoms, 144 k-points, cell with vacuum): 37 to 60 s each on 4 vCPUs (Intel Xeon).", "Together these used 3.2 vCPU-hours.", "These runs were for 4 cuts of its faces together."]}}